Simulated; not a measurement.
{"formula": "Tl3U3TiS8", "space_group": "R-3m", "property": "band gap", "method": {"name": "HSE06, without phonons or spin–orbit coupling", "program": "dft", "known_error": "In our tests HSE06 and r²SCAN disagreed on which magnets are half-metals, as on Co₂MnSi and Co₂FeSi, and we have no test of one spin's gap against measurement."}, "notes": ["HSE06 exaggerates a metal's splitting of the spins, and can make a half-metal of one that really has no such gap, or no moments.", "The calculation keeps the crystal's symmetry, so it could miss a gap that needs orbitals or charges to order, or atoms to pair.", "The remaining notes are on the crystal's structure and ground state.", "A partly filled 5f shell has several states in r²SCAN, and a calculation can end in one that is up to 0.1 eV per atom above the lowest, with another gap and another ranking of the magnetic orders.", "The ground state's moments on uranium are the spins alone, without the orbital moments that spin–orbit coupling brings. The real moments on uranium, and their order, may be quite different, or they may vanish.", "r²SCAN puts the filled 5f levels of uranium too high and the empty ones too low, which can close a gap, and then makes its magnetic order unreliable.", "Without a U, r²SCAN+rVV10 can turn an insulating sulfide or selenide with moments into a metal, as r²SCAN did GaV₄S₈ in our tests, though most such metals had no gap in HSE06 either.", "r²SCAN+rVV10 can give a metal moments that are too large, or that the real one lacks, and can choose the wrong order."], "caution": "Some of these results are doubtful; see the notes after them.", "structure": {"cell": {"a": 7.889, "c": 22.496}, "sites": [["Tl", "9d", 0.5, 0, 0.5], ["U", "9e", 0.5, 0, 0], ["Ti", "3a", 0, 0, 0], ["S", "6c", 0, 0, 0.2656], ["S", "18h", 0.1577, 0.8423, 0.0635]], "relaxed_in": "r²SCAN+rVV10", "starting_structure": "a calculated one from the Alexandria database"}, "values": {"band_gap_eV": 0.0, "gap_of_one_spin_eV": 2.89}, "ground_state": {"method": "r²SCAN+rVV10", "program": "dft", "energy_above_hull_meV_per_atom": 67, "band_gap_eV": 0.0, "band_gap_with_spin_orbit_eV": 0.0, "magnetic_order": "ferromagnetic", "kind_of_order_is_decided_in_this_method": false}, "notes_on_the_results": {"notes": ["It is a half-metal in HSE06: the minority spin has a gap of 2.89 eV, with the Fermi level about 2.0 eV above the gap's lower edge.", "HSE06's state is the lower of two that were found with the d or f orbitals filled differently, by 17 meV per atom.", "In r²SCAN+rVV10 it is a half-metal too.", "The remaining notes are on the crystal's structure and ground state.", "The magnetic order is undecided, since the lowest states are too close to rank with confidence.", "The Ti ions lie on a symmetry axis and, by a rough count from the net moment, may have their d level partly filled, and no run started from a Jahn–Teller distortion that alternates from ion to ion. So r²SCAN+rVV10 could have missed a gap that needs such a distortion, or an order of the orbitals or charges."]}, "run_times": {"this_property": ["HSE06 single point with band energies (15 atoms, 50 k-points, bands at 7 k-points, spin-polarised): 18 min on 16 vCPUs (Intel Xeon).", "HSE06 single point with band energies (15 atoms, 50 k-points, bands at 7 k-points, spin-polarised): 13 min on 32 vCPUs (AMD EPYC).", "PBEsol+U single point, 9 runs (15 atoms, 2×2×2 k-mesh, spin-polarised): 34 s to 8.0 min each on 4 vCPUs (Intel Xeon), summing to 31 min.", "PBEsol+U search for the lowest filling of the orbitals (15 atoms, 2×2×2 k-mesh, spin-polarised, light settings): 9.2 min on 4 vCPUs (Intel Xeon).", "HSE06 single point with band energies, with its SCF unconverged, 4 runs (15 atoms, 50 k-points, bands at 7 k-points, spin-polarised): 2.1 to 7.1 min each on 32 vCPUs (Intel Xeon), summing to 16 min.", "Together these used 23 vCPU-hours."]}}